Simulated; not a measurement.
{"formula": "Au3InBiSb", "space_group": "P2_1/m", "property": "relaxed structure and formation energy", "method": {"name": "r²SCAN", "program": "our DFT code", "known_error": "On compounds other than oxides and halides in our tests, it missed measured formation enthalpies by 0.06 eV per atom and volumes by 1.6% on average. Its competing phases and elements may have used any of our builds. Put on one zero, their energies agreed within 0.13 meV per atom in nine of ten, but about one magnetic run in fifty ended in another state."}, "notes": ["The values with spin–orbit coupling rest on a further run, with no atom moved. All the others leave it out. In our tests on six compounds, our DFT code and VASP differed by 0.01 eV per atom on average in the coupling's effect on the formation energy.", "The hull is built from a list of measured and predicted phases of these elements, in the same method. Most of those were relaxed by a learned potential and then loosely by DFT, which in a few left the potential's cell as it was.", "In our tests the cohesive energies of 22 transition metals missed by 0.4 eV per atom on average, and a compound carries its elements' errors in proportion.", "Without spin–orbit coupling, which lowers free atoms of Tl, Pb, Bi and Po, the cohesive energy is too high.", "The states at the Fermi level are averaged over about 0.1 eV.", "A label such as Au1 counts that element's sites, in the structure's order.", "Our list of phases has no other structure of this formula, so none was compared."], "caution": "Some of these results are doubtful; see the notes after them.", "values": {"formation_energy_eV_per_atom": -0.075, "energy_above_hull_meV_per_atom": 43, "cohesive_energy_eV_per_atom": 2.99, "band_gap_eV": 0.0, "states_at_fermi_level_per_eV_per_atom": 0.37, "unenhanced_sommerfeld_coefficient_mJ_per_K2_per_mol_of_atoms": 0.88, "density_g_per_cm3": 11.82, "volume_Å3_per_atom": 24.26, "magnetic_order": "none", "formation_energy_with_spin_orbit_eV_per_atom": -0.063, "band_gap_with_spin_orbit_eV": 0.0, "states_at_fermi_level_with_spin_orbit_per_eV_per_atom": 0.36, "dimensions_of_bonding": 3, "is_polar": false, "nearest_neighbours_Å": {"Au–Sb": 2.69, "Au–In": 2.8, "Au–Bi": 2.88}, "neighbours": {"Au1": "3 In (2 at 2.80 and 1 at 2.90 Å), 1 Au at 2.92 Å and 2 Bi at 2.94 Å", "Au2": "3 Sb (2 at 2.69 and 1 at 3.30 Å), 3 Au (2 at 2.74 and 1 at 2.92 Å) and 1 In at 2.99 Å", "Au3": "1 Sb at 2.73 Å, 2 In at 2.83 Å and 3 Bi (1 at 2.88 and 2 at 2.98 Å)", "In": "6 Au at 2.80 to 2.99 Å [octahedron, angles 80 to 100°]", "Bi": "5 Au (1 at 2.88, 2 at 2.94 and 2 at 2.98 Å) and 1 Sb at 3.26 Å", "Sb": "4 Au (2 at 2.69, 1 at 2.73 and 1 at 3.30 Å) and 1 Bi at 3.26 Å"}, "shortest_distances_of_other_pairs_Å": {"Sb–Sb": 3.52, "In–Bi": 3.79, "In–Sb": 3.91, "Bi–Bi": 3.94, "In–In": 3.97}, "lowest_mixture_of_other_formulas": [{"formula": "Au2InBi", "space_group": "Pmmn", "share_of_atoms": 0.667, "formation_energy_eV_per_atom": -0.155, "structure_is_by_analogy": true}, {"formula": "AuSb2", "space_group": "Pa-3", "share_of_atoms": 0.25, "formation_energy_eV_per_atom": -0.059, "structure_is_from": "the Materials Project"}, {"formula": "Au", "share_of_atoms": 0.083}], "energy_above_that_mixture_meV_per_atom": 43}, "structure": {"cell": {"a": 7.672, "b": 4.306, "c": 8.815, "beta": 89.14}, "sites": [["Au", "2e", 0.1208, 0.25, 0.331], ["Au", "2e", 0.11, 0.25, 1], ["Au", "2e", 0.6487, 0.25, 0.3277], ["In", "2e", 0.1134, 0.25, 0.6602], ["Bi", "2e", 0.6197, 0.25, 0.654], ["Sb", "2e", 0.6798, 0.25, 0.019]], "relaxed_in": "r²SCAN", "before_relaxation": {"source": "a calculated one from the Alexandria database", "space_group": "P2_1/m", "cell": {"a": 7.803, "b": 4.072, "c": 8.967, "beta": 91.95}, "sites": [["Au", "2e", 0.0414, 0.25, 0.2702], ["Au", "2e", 0.109, 0.25, 0.9422], ["Au", "2e", 0.5811, 0.25, 0.398], ["In", "2e", 0.1592, 0.25, 0.582], ["Bi", "2e", 0.6786, 0.25, 0.7276], ["Sb", "2e", 0.6558, 0.25, 0.0901]]}}, "notes_on_the_results": {"notes": ["DFT reaches this structure both by itself and after a learned potential has taken the relaxation's first steps. No distortion of lower symmetry was looked for, except any that an order of spins or orbitals brings, so the crystal may be unstable against one.", "The crystal's relaxation moved far from the starting structure.", "The formation energy is relative to fcc Au, tetragonal In, rhombohedral Bi and rhombohedral Sb.", "No lower state came from starting with parallel spins."]}, "run_times": {"relaxation_and_ground_state": ["The learned potential PET-MAD, first guess at the structure, which DFT may not use (12 atoms): 17 s on 4 vCPUs (AMD EPYC).", "Our DFT code, r²SCAN single point, 3 runs (12 atoms): from 18 s (108 k-points, light settings) to 34 s (36 k-points, spin-polarised) on 4 vCPUs (Intel Xeon), summing to 84 s.", "Our DFT code, r²SCAN single point, 3 runs (12 atoms): from 12 s (320 k-points) to 16 s (108 k-points, spin-polarised, light settings) on 16 vCPUs, summing to 41 s.", "Our DFT code, r²SCAN relaxation, 3 runs (12 atoms): from 15 s (140 k-points, 7 steps) to 72 s (60 k-points, 11 steps) on 16 vCPUs, summing to 2.1 min.", "Our DFT code, r²SCAN single point with band energies (12 atoms, 168 k-points, bands at 226 k-points): 16 s on 16 vCPUs (AMD EPYC).", "Our DFT code, r²SCAN single point with density of states (12 atoms, 72 k-points, 576-point k-mesh for the density of states): 29 s on 16 vCPUs (Intel Xeon).", "Our DFT code, r²SCAN+SOC single point with density of states (12 atoms, 72 k-points, 576-point k-mesh for the density of states): 77 s on 16 vCPUs (Intel Xeon).", "Together these used 85 vCPU-minutes."]}}